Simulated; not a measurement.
{"formula": "Rb2NaIn3Br6", "space_group": "C2/m", "property": "Bader charges", "method": {"name": "r²SCAN+rVV10, with Bader's analysis of the density", "program": "our DFT code", "known_error": "In our tests on over 100 crystals, our DFT code's and VASP's mean charges of an element differed by 0.01 e in the median, and by about 0.3 e at most, in perchlorates, where our DFT code's match a calculation with all the electrons."}, "notes": ["A Bader charge is not an oxidation state: in a salt it's usually smaller, and in an alloy it also counts how the atoms share the space.", "Our own script averages the atoms' charges, and gives any maximum of the density on a bond between two like atoms of a non-metal or metalloid to those atoms.", "The remaining notes are on the crystal's structure and ground state.", "The gap of a halide in r²SCAN+rVV10 is typically 25 to 35% too narrow, by our tests."], "structure": {"cell": {"a": 8.132, "b": 13.828, "c": 7.958, "beta": 109.05}, "sites": [["Rb", "4g", 0, 0.3358, 0], ["Na", "2a", 0, 0, 0], ["In", "2d", 0, 0.5, 0.5], ["In", "4h", 0, 0.1703, 0.5], ["Br", "4i", 0.217, 0, 0.7378], ["Br", "8j", 0.2245, 0.1482, 0.2331]], "relaxed_in": "r²SCAN+rVV10", "starting_structure": "a calculated one from the Alexandria database"}, "values": {"mean_charges_e": {"Rb": 0.83, "Na": 0.88, "In": 0.71, "Br": -0.78}, "mean_basin_volumes_Å3": {"Rb": 28.7, "Na": 10.1, "In": 33.1, "Br": 42.6}}, "ground_state": {"method": "r²SCAN+rVV10", "program": "our DFT code", "energy_above_hull_meV_per_atom": 64, "magnetic_order": "none"}, "run_times": {"this_property": ["Our DFT code, r²SCAN+rVV10 single point with Bader charges (12 atoms, 96 k-points): 14 s on 16 vCPUs (Intel Xeon)."]}}